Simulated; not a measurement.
{"formula": "LiSrScBr6", "space_group": "P-31c", "property": "electric field gradients and quadrupole couplings", "method": {"name": "r²SCAN+rVV10", "program": "dft", "known_error": "In our tests on 74 crystals, 83 quadrupole couplings of various elements lay typically 10% from the measured ones, and within 25% four times in five, though small ones can be far off."}, "notes": ["The gradients are for atoms at rest. Vzz is the tensor's principal value of largest size. A coupling is the size of eQVzz/h, for the isotope's tabulated quadrupole moment Q (Stone, IAEA, INDC(NDS)-0833, 2021).", "The remaining notes are on the crystal's structure and ground state.", "The gap of a halide in r²SCAN+rVV10 is typically 25 to 35% too narrow, by our tests."], "values": {"sites": {"Li": {"Vzz_1e21_V_per_m2": 0.0}, "Sr": {"Vzz_1e21_V_per_m2": -0.55, "asymmetry": 0.0, "isotope": "87Sr", "quadrupole_coupling_size_MHz": 4.07, "highest_NQR_line_MHz": 0.678}, "Sc": {"Vzz_1e21_V_per_m2": -0.084, "asymmetry": 0.0, "isotope": "45Sc", "quadrupole_coupling_size_MHz": 0.446, "highest_NQR_line_MHz": 0.095}, "Br": {"Vzz_1e21_V_per_m2": 12.3, "asymmetry": 0.71, "Vzz_axis": "at 12° to its shortest bond (to Sc)", "isotope": "79Br", "quadrupole_coupling_size_MHz": 91.9, "highest_NQR_line_MHz": 49.7}}}, "structure": {"cell": {"a": 6.887, "c": 13.043}, "sites": [["Li", "2c", "1/3", "2/3", 0.25], ["Sr", "2b", 0, 0, 0], ["Sc", "2d", "2/3", "1/3", 0.25], ["Br", "12i", 0.0063, 0.365, 0.6335]], "relaxed_in": "r²SCAN+rVV10", "starting_structure": "a calculated one from the Alexandria database"}, "ground_state": {"method": "r²SCAN+rVV10", "program": "dft", "energy_above_hull_meV_per_atom": 32, "magnetic_order": "none"}, "notes_on_the_results": {"notes": ["By Löwdin's projections, Br's p orbital along the axis of Vzz holds 1.75 electrons, and the two across it 1.87 each on average. These counts move charge from anions to cations, so they compare only between sites with like neighbours, and to about 0.03 electron. In our tests an imbalance of under 0.2 electron followed the gradient poorly.", "At Li, Vzz is under 0.005 in size, and is counted as zero."]}, "run_times": {"this_property": ["r²SCAN+rVV10 single point with electric field gradients (18 atoms, 75 k-points): 38 s on 4 vCPUs (Intel Xeon).", "r²SCAN+rVV10 single point (18 atoms, 75 k-points): 56 s on 4 vCPUs (Intel Xeon).", "Together these used 6.3 vCPU-minutes."]}}